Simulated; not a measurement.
{"formula": "LuPtIn", "space_group": "P-62m", "property": "phonon-limited electrical resistivity", "method": {"name": "Harmonic phonons and their coupling to the electrons by linear response in PBEsol, with spin–orbit coupling, and then the Boltzmann equation, whose result our own script scales to the converged plasma energy", "program": "dft", "known_error": "In our tests on 16 heavy metals it gave 0.6 to 1.3 times the measured resistivities, and typically 0.85 times."}, "notes": ["The mesh of phonons stands for a supercell 11 Å wide. The electrons' smearing of 0.4 eV, with which the phonons were calculated, can hide a weak charge-density wave. For the sums over the Fermi surface, the phonons and their coupling were interpolated onto a much denser mesh.", "The resistivity that is given without an axis is the inverse of the conductivity's mean over directions, the mean free path is a mean too, and the plasma energy a root mean square.", "In our tests on 19 superconductors, which were without spin–orbit coupling, λ in PBEsol missed the value inferred from experiment by a factor of 1.4 on average.", "It's in PBEsol since we don't run r²SCAN's linear response with spin–orbit coupling."], "caution": "Some of these results are doubtful; see the notes after them.", "values": {"resistivity_300K_microohm_cm": 44, "resistivity_by_axis_300K_microohm_cm": {"a": 69, "c": 26}, "resistivity_rise_300K_percent_per_K": 0.34, "resistivity_77K_microohm_cm": 9.1, "resistivity_of_8nm_wire_along_best_of_three_axes_300K_microohm_cm": 30, "current_weighted_mean_free_path_300K_nm": 5.0, "drude_lifetime_300K_fs": 8.7, "electronic_thermal_conductivity_by_wiedemann_franz_300K_W_per_m_K": 17, "plasma_energy_eV": 3.6, "plasma_energy_by_axis_eV": {"a": 2.8, "c": 4.8}, "root_mean_square_fermi_speed_1e6_m_per_s": 0.38, "states_of_both_spins_at_fermi_level_per_eV_per_atom": 0.68, "electron_phonon_coupling_lambda": 0.47, "transport_electron_phonon_coupling": 0.5, "phonon_energy_below_which_half_of_the_transport_coupling_lies_meV": 11, "phonon_energy_below_which_half_of_the_resistivity_at_77K_lies_meV": 9.9}, "structure": {"cell": {"a": 7.573, "c": 3.762}, "sites": [["Lu", "3f", 0.404, 0, 0], ["Pt", "1a", 0, 0, 0], ["Pt", "2d", "1/3", "2/3", 0.5], ["In", "3g", 0.7365, 0, 0.5]], "relaxed_in": "r²SCAN", "starting_structure": "a calculated one from the Materials Project"}, "ground_state": {"method": "r²SCAN", "program": "dft", "energy_above_hull_meV_per_atom": 0, "magnetic_order": "none"}, "notes_on_the_results": {"notes": ["The values aren't for the structure given, but for the one to which it relaxes again in PBEsol without spin–orbit coupling, where its volume is 2.2% smaller.", "In μΩ cm, the resistivity is 1207 times the transport coupling, λ_tr, over the square of the plasma energy in eV, times 0.98 for how fully 300 K excites the phonons, and times 0.94 for the rest: the current favours the states that scatter least, and the bands change within kT of the Fermi level. The rise with temperature and the value at 77 K are by Ziman's formula, which at 77 K lay 10 to 80% above the full Boltzmann equation in our tests.", "The wire is a square one along c, the best of three directions at right angles, whose walls scatter every electron diffusely. Wires in other directions may differ: in our two tests on cubic metals, they gave up to 7% more in NiAl, and about twice as much in ReO₃.", "The mean free path isn't scaled to the converged plasma energy, and its convergence with the mesh for the Fermi surface wasn't checked. With an eighth of the points on the mesh for the Fermi surface, the resistivity comes out within 1%, and the wire's differs by 2%. The full mesh's density of states is within 3% of the converged one. The phonons' own mesh wasn't refined. At q = (0, 0, 0.5) and q = (0.5, 0, 0.5) in the reciprocal axes of the cell that is given, where a distortion would double the primitive cell, the phonons are merely interpolated, so an instability there could be missed."]}, "run_times": {"this_property": ["PBEsol single point, 2 runs (9 atoms): 12 s (54 k-points) and 18 s (637 k-points) on 4 vCPUs.", "PBEsol relaxation (9 atoms, 250 k-points, 6 steps): 30 s on 4 vCPUs (Intel Xeon).", "PBEsol relaxation (9 atoms, 637 k-points, 6 steps): 12 s on 16 vCPUs (AMD EPYC).", "PBEsol+SOC DFPT electron–phonon coupling with its ground state, Boltzmann resistivity and Eliashberg equations (9 atoms, 324 k-points, 12-point q-mesh, 6,144-point fine k- and q-mesh): 50 min on 60 vCPUs (AMD EPYC).", "Together these used 50 vCPU-hours."]}}